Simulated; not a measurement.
{"formula": "AlSbO3", "space_group": "R-3", "property": "dielectric response", "method": {"name": "r²SCAN perturbation theory for the field, and r²SCAN+rVV10 finite displacements for the vibrations, at 0 K", "program": "dft", "known_error": "In our tests against measurements, in r²SCAN, electronic permittivities of main-group and closed-shell compounds were typically 4% too high (65 crystals), and static ones under 20 were 4% off (85, mostly measured at room temperature)."}, "notes": ["The indices and the reflectance, at normal incidence, hold well below the gap and above the vibrations, and the polarisability is by Clausius and Mossotti's relation. A single permittivity is a mean over directions, and the single index and the reflectance follow from the mean electronic permittivity. The principal indices are listed lowest first, and the birefringence is their spread.", "Tensors have x along a and y in the plane of a and b, and a Born tensor is that of the atom at its site's listed position, with a row for each direction of the field.", "The listed frequencies are harmonic, at Γ and transverse, with each degenerate set given once. Stability away from Γ wasn't calculated.", "The values leave out spin–orbit coupling.", "The remaining notes are on the crystal's structure and ground state.", "The gap in r²SCAN+rVV10 is typically 20 to 30% too narrow, by our tests."], "caution": "The crystal's structure or ground state is in some doubt; see the notes after the results.", "structure": {"cell": {"a": 4.869, "c": 20.296}, "sites": [["Al", "6c", 0, 0, 0.1667], ["Sb", "6c", 0, 0, 0.4013], ["O", "18f", 0.0003, 0.3528, 0.5511]], "relaxed_in": "r²SCAN+rVV10", "starting_structure": "a calculated one from the Alexandria database"}, "values": {"static_permittivity": 7.14, "electronic_permittivity": 3.66, "ionic_permittivity": 3.48, "refractive_index": 1.91, "principal_refractive_indices": [1.864, 1.935, 1.935], "birefringence": 0.071, "reflectance_below_the_gap": 0.098, "electronic_polarisability_Å3_per_formula_unit": 7.78, "static_permittivity_tensor": [[7.6, 0, 0], [0, 7.6, 0], [0, 0, 6.21]], "electronic_permittivity_tensor": [[3.75, 0, 0], [0, 3.75, 0], [0, 0, 3.48]], "born_charges_e": [{"site": "Al", "mean": 3.17, "tensor": [[3.32, 0.03, 0], [-0.03, 3.32, 0], [0, 0, 2.87]]}, {"site": "Sb", "mean": 2.9, "tensor": [[3.02, -0.01, 0], [0.01, 3.02, 0], [0, 0, 2.68]]}, {"site": "O", "mean": -2.03, "tensor": [[-1.86, 0.45, -0.53], [0.46, -2.37, 1.04], [-0.28, 0.56, -1.85]]}], "infrared_active_frequencies_cm-1": [248, 249, 390, 522, 557, 589, 603, 693], "permittivity_that_each_adds": [0.3, 0.4, 0.28, 0.07, 1.18, 0.82, 0.0, 0.44], "other_optical_frequencies_cm-1": [149, 200, 262, 302, 448, 464, 511, 562, 715, 785], "highest_polar_longitudinal_frequency_cm-1": 823}, "ground_state": {"method": "r²SCAN+rVV10", "program": "dft", "energy_above_hull_meV_per_atom": 1, "magnetic_order": "none"}, "notes_on_the_results": {"notes": ["Of the 3.48 that the ions add to the mean permittivity, 1.18 comes from the vibration at 557 cm⁻¹ (kinetic energy 69% O and 30% Al), 0.82 from that at 589 cm⁻¹ (95% O) and 0.44 from that at 693 cm⁻¹ (75% O and 23% Al). The lowest vibration that adds 0.1 or more is at 248 cm⁻¹ (57% O, 28% Sb and 15% Al), and adds 0.30. The polar vibrations' mean frequency, weighted by what each adds and taken over inverse squares, is 412 cm⁻¹.", "The lowest optical vibration's kinetic energy is 93% Sb, and the highest one's 96% O.", "The structure's symmetry forbids piezoelectricity.", "The remaining notes are on the crystal's structure and ground state.", "Learned potentials relaxed some other structures of this formula and put them higher, and DFT didn't calculate them, so one may still be lower."]}, "run_times": {"this_property": ["r²SCAN+rVV10 finite-difference Γ-point phonons with their ground state (10 atoms, 81 k-points): 21 s on 16 vCPUs (AMD EPYC).", "r²SCAN DFPT permittivity and Born charges with their ground state (10 atoms, 81 k-points, further k-points of its own for the field's response): 12 s on 16 vCPUs (AMD EPYC).", "Together these used 8.8 vCPU-minutes."]}}